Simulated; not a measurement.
{"step": "Rh(CH2CHCH2)(CO)2* → Rh(CO)2* + CH2CHCH2*", "covered_by": "N(CH3)2*, 6 in the cell, or 3.8 a nm²", "face": "MnP-type RhSi(011)", "about": "Part of a network of reactions for the thermal atomic layer deposition of RhSi on itself. The slab was cut from the crystal at rev-vdW-DF2's lattice (a = 5.570, b = 3.107, c = 6.393 Å), and is 7.0 Å thick, with its lowest 50% of atoms held and Si outermost. In rev-vdW-DF2 it had the lowest surface energy of 38 endings of 9 low-index faces that aren't polar, each in its smallest cell, at chemical potentials midway between those of the film's equilibria with its two neighbouring solids. In rev-vdW-DF2's tests of this slab with Cl, CO and an adatom, a finer k-mesh than the energies' moved an energy of adsorption by up to 0.02 eV (1.2%), and more held layers by 0.05 eV (3.8%), where the percentages are of those energies' mean size. The film is taken to be this form of the crystal, though it may grow in another, or be amorphous.", "method": "Plane-wave PAW DFT in our DFT code. rev-vdW-DF2 made the structures and vibrations, from starts that learned potentials proposed, and r²SCAN+rVV10, optB88-vdW and RPBE are single points on those structures. optB88-vdW is close kin to rev-vdW-DF2, so their agreement shows little. RPBE has no dispersion, so it binds large fragments too weakly, to the slab and to each other. A star marks what is adsorbed. Energies are electronic, with no zero-point energy unless they say so. PET-MAD ran with D3 dispersion. The slab is Rh48Si48, with its lowest 48 atoms held, in a cell of 1.58 nm² by 25 Å, with a dipole correction. Its k-mesh is 2×2 shifted for structures and 2×2 shifted for energies, which are extrapolated from a Gaussian smearing of 0.2 eV. Each energy had a search for lower electronic states. rev-vdW-DF2's also tested for a magnet, and the other methods have spin only where it found one. In a bond or a structure the slab's atoms are marked (s) and the layer's (l), and z is from the slab's highest atom under the layer alone. Atoms count as bonded within 1.22 times the sum of their covalent radii plus 0.1 Å, and hollows of different stacking aren't told apart. Wavenumbers are with the slab held still, so by the reduced mass the stretch of a bond to one of its atoms is too low, by up to about half where that atom is much the lighter. The layer is held still too, so the stretch of a heavy atom's bond to one of its light atoms can be several times too low. The layer's copies are spectators, and whatever the equation names is added to them. Every structure has that same count, which stay whole on the slab but are arranged anew, and its energy is taken against the layer alone, as its own search arranged it, which needn't be the lowest way. What is added can squeeze the spectators into the rest of a small cell, which can cost more than on a wide face at this coverage. Only a metal atom that is added, bare or in a complex, may bond to spectators, and not if one of its ligands is their like. Any other bond to one counts as another species, and so as another step. Whether such a layer would form, or last at a process's temperature, isn't tested here. Each reactant and product is at its lowest found, in a cell of its own with the whole layer. But Rh(CH2CHCH2)(CO)2* was sought by landing the free molecule, so a lower form may lie behind a barrier. A path may pass through such a form, and the values still count from the given one.", "the_layer_alone_in_rev-vdW-DF2": {"copies_by_their_bonds": {"N to 1 Si": 6}}, "search": "The learned potential PET-MAD began 32 scans, tried tops in 64 further arrangements of the spectators, and refined the lowest. DFT tried 3 of its lowest paths, and a lower one may exist. Moves between sites, of the spectators too, are taken to be faster than the step.", "known_errors": ["Against 15 barriers of small molecules on Ru, Rh, Ir and NiAl, derived from measurements (three are those of functionals that match molecular beams, one of them RPBE), the mean absolute error was 0.41 eV (46% of the mean size) in rev-vdW-DF2, 0.50 (55%) in r²SCAN+rVV10, 0.35 (39%) in optB88-vdW and 0.16 (18%) in RPBE. On average rev-vdW-DF2 put the 7 from the gas 0.56 eV (77%) too low, the 5 splittings on the surface 0.29 eV (31%) too low and the 3 recombinations 0.28 eV (22%) too high. In rev-vdW-DF2, 29 differences between them of over 0.2 eV (0.87 on average) were 58% off, and 86% had the right sign. So rev-vdW-DF2 missed our pass mark (0.2 eV and 25%, with differences under 50% off and 85% right in sign). RPBE met it. Trends between faces are barely tested. No measured case had a halogen, a precursor or a large ligand, or was on Mo or a silicide.", "In all 26 whole reactions that were checked against tabulated enthalpies (of metal halides, carbonyls and RuO₄), all four methods put the way from the gaseous precursor to the film too far uphill, by a mean 1.6 to 1.9 eV a molecule (47% to 57% of the mean size). Their spread doesn't show this error, and how it's shared among the steps is unknown.", "That check is of clean faces. Among spectators only two values were checked, water's binding among O on Ru and CO's barrier to burning among O on Rh (with 0.44 of a layer, against the measured 0.5), and the mean absolute error was 0.18 eV (20% of the mean size) in rev-vdW-DF2, 0.33 (37%) in r²SCAN+rVV10, 0.18 (21%) in optB88-vdW and 0.27 (30%) in RPBE. These are too few for a pass.", "A lower arrangement may exist. A fragment that is no step's reactant has seldom had such a start.", "Of 161 random states and tops on covered faces, a search twice as long from another seed found one lower by over 0.1 eV for 29 (18%), by 1.12 eV at most, and only a higher one for 25. It found one for 1 of the 2 that had none.", "In 14 random cases with no spin in the narrower cells, VASP's r²SCAN+rVV10 gave the saddles' heights over their two ends within 0.008 eV of this program's on average (1.0% of their mean size), and 0.04 eV at worst."], "outcome": "The top is a saddle that was converged on DFT's forces, with a negative curvature along its mode. DFT relaxations from its two sides gave the structures before and after it. Those could stop at 0.05 eV/Å, so either may be a shelf and no true minimum. The saddle's mode hardly changes the reacting Rh–C distance, so it's mainly another motion, such as a turn, a slide or an approach to the slab.", "top_above_the_reactants_eV": {"covered": {"rev-vdW-DF2": 0.73, "r²SCAN+rVV10": 0.8, "optB88-vdW": 0.59, "RPBE": 0.33, "range": "0.47 eV, 77% of their mean size (0.21 eV without RPBE)"}, "clean": {"rev-vdW-DF2": 0.15, "r²SCAN+rVV10": 0.16, "optB88-vdW": 0.06, "RPBE": -0.15}}, "top_above_the_free_molecule_eV": {"covered": {"rev-vdW-DF2": -1.42, "r²SCAN+rVV10": -1.81, "optB88-vdW": -1.56, "RPBE": 1.3, "range": "3.11 eV, 204% of their mean size (0.39 eV without RPBE)", "signs": "differ, but only by RPBE's"}, "clean": {"rev-vdW-DF2": -2.68, "r²SCAN+rVV10": -2.99, "optB88-vdW": -2.68, "RPBE": -1.18}}, "rise_of_the_top_from_the_clean_face_eV": {"rev-vdW-DF2": 1.26, "r²SCAN+rVV10": 1.18, "optB88-vdW": 1.12, "RPBE": 2.49, "range": "1.37 eV, 91% of their mean size (0.14 eV without RPBE)", "signs": "agree"}, "entrance": "PET-MAD pressed the molecule through the layer onto the slab and lifted it off in several ways, and DFT relaxed only the highest point of the lowest one or two, with the height of its centre held and springs that keep its bonds from stretching far, which can raise it. A point whose layer then moved by over 0.8 Å is passed over, so the easiest way in may be lower. It lay 5.2 Å from the slab, and at -0.18 eV against the free molecule in rev-vdW-DF2. So no clear barrier over the gas was seen, but the potential may hide one further in. The layer moved by up to 0.7 Å in that relaxation, so a point further in may lie higher.", "rates": {"about": "By transition-state theory, at kT/h over the highest in free energy of the top and the two sides, with no tunnelling, diffusion or count of equivalent paths. Where two fragments meet, a constant is per site, and is to be multiplied by both coverages. The adsorbate's atoms vibrate harmonically on a rigid slab, with imaginary modes and those under 50 cm⁻¹ raised to that, which understates the entropy of what is loosely bound. They leave out the layer's own vibrations and the entropy of its arrangements. The products apart have no energy here, so no rise to them is counted.", "°C": [200, 300, 400], "forward": {"rev-vdW-DF2_zero_point_change_to_the_top_eV": -0.06, "rev-vdW-DF2_prefactor_over_the_top_at_300_°C_per_s": "8.4e+13", "log10_rate_constant_per_s": {"rev-vdW-DF2": [6.8, 8.1, 9.0], "r²SCAN+rVV10": [6.0, 7.5, 8.5], "optB88-vdW": [8.2, 9.3, 10.0], "RPBE": [11.0, 11.6, 12.0], "range": [5.0, 4.1, 3.5], "range_without_RPBE": [2.2, 1.8, 1.5]}}, "from_the_gas": {"about": "Of an ideal gas that is trapped at every collision, and then either leaves or takes this step, on 15 sites a nm². It assumes a free way to where the path begins, which may be a ready hole in the layer, so the real chance may be orders of magnitude lower.", "collisions_per_site_and_s_at_10_Pa": [5700.0, 5200.0, 4800.0], "log10_chance_per_collision_if_the_way_in_is_free": {"rev-vdW-DF2": [0.0, 0.0, 0.0], "r²SCAN+rVV10": [0.0, 0.0, 0.0], "optB88-vdW": [0.0, 0.0, 0.0], "RPBE": [-20.9, -18.3, -16.5], "range": [20.9, 18.3, 16.5], "range_without_RPBE": [0.0, 0.0, 0.0]}}}, "in_rev-vdW-DF2": {"apart": {"Rh(CH2CHCH2)(CO)2*": "Rh to 4 Rh and 2 Si; C to 1 Si; C to 1 Rh (×2)"}, "along_the_path": {"before": {"eV_against_the_top_on_the_structures_mesh": -0.72, "parting_Rh1–C5_Å": 2.32, "bonded": "Rh to 4 Rh and 2 Si; C to 1 Si; C to 1 Rh (×2)"}, "top": {"eV_against_the_top_on_the_structures_mesh": 0.0, "parting_Rh1–C5_Å": 3.44, "bonded": "Rh to 4 Rh and 2 Si; C to 1 Si; C to 1 Rh"}, "after": {"eV_against_the_top_on_the_structures_mesh": -0.11, "parting_Rh1–C5_Å": 3.72, "bonded": "Rh to 4 Rh and 2 Si; C to 1 Si; C to 1 Rh"}}, "at_the_top": {"bonds_to_the_slab_Å": {"Rh1–Si(s)": [2.36, 2.36], "Rh1–Rh(s)": [2.68, 2.72, 2.75, 2.89], "C2–Si(s)": [1.93], "C12–Rh(s)": [2.04]}, "own_bonds_Å": {"C2–C5": 1.49, "C5–C7": 1.34, "Rh1–C10": 1.88, "C10–O11": 1.17, "Rh1–C12": 2.02, "C12–O13": 1.19}, "bader_charge_e": -1.41, "bader_charges_e": {"Rh1": -0.18, "C2": -0.6, "C5": -0.03, "C7": -0.07, "C10": 0.86, "O11": -1.13, "C12": 0.77, "O13": -1.12}, "work_function_eV": {"the_layer_alone": 3.89, "with_it": 4.12}, "wavenumbers_cm-1": "100i 53 97 116 122 137 149 164 196 206 213 236 258 341 350 371 417 440 486 503 643 684 880 921 995 1041 1088 1164 1280 1365 1407 1627 1747 1900 2929 3035 3042 3103 3126", "to_the_nearest_spectators_Å": ["H4–H(l) 1.93", "H6–H(l) 1.97", "H3–H(l) 2.04"], "structure_Å": "Rh1 0.00 0.00 0.58; C2 2.61 -1.61 2.00; H3 3.70 -1.56 1.86; H4 2.37 -2.67 2.19; C5 2.19 -0.74 3.13; H6 2.36 0.33 2.99; C7 1.65 -1.14 4.29; H8 1.46 -2.20 4.50; H9 1.38 -0.43 5.06; C10 0.50 1.53 1.55; O11 0.88 2.23 2.40; C12 -1.83 -0.73 1.07; O13 -2.31 -1.19 2.05; Si(s) -0.03 0.13 -1.77; Rh(s) -2.33 -0.26 -0.85; Rh(s) 2.03 1.24 -1.05; Rh(s) -0.65 2.33 -0.67; Rh(s) -0.28 -2.23 -0.87; Si(s) 1.97 -1.25 0.22; H(l) 2.25 -4.40 3.03; H(l) 3.26 2.05 3.32; H(l) 5.01 -2.70 2.92"}}, "notes": ["Where a top lies below the reactants or the products, the barrier is only the rise to the higher of those.", "In RPBE the reactant lies above the free molecule at this structure, so barriers and rates from that state mean little there."], "run_times": ["a search for a fragment's layers with the learned potential PET-MAD (186 atoms): 5,794 s on 16 vCPUs (AMD EPYC).", "anneals by molecular dynamics, and relaxations with a learned potential, and not DFT (150 atoms): 97 s on one shared H100.", "relaxations with a learned potential, and not DFT (150 atoms): 2 s on one shared H100.", "rev-vdW-DF2 relaxation of a slab in our DFT code, 5 runs (150 atoms): 252 to 1,123 s each on 16 vCPUs (AMD EPYC, Intel Xeon).", "rev-vdW-DF2 single point on a slab in our DFT code, with a search for lower electronic states, 3 runs (150 to 163 atoms): 92 to 557 s each on 16 vCPUs (AMD EPYC, Intel Xeon).", "a search for a fragment's poses with the learned potential PET-MAD (109 atoms): 1,769 s on 16 vCPUs (AMD EPYC).", "a search for a step's saddles with the learned potential PET-MAD, 2 runs (109 to 163 atoms): 1,988 to 3,229 s each on 16 vCPUs (AMD EPYC, Intel Xeon).", "a search for a fragment's poses among spectators with the learned potential PET-MAD (163 atoms): 3,617 s on 16 vCPUs (Intel Xeon).", "rev-vdW-DF2 search for a saddle and its ends in our DFT code, with the learned potential PET-MAD choosing the steps (163 atoms): 5,394 s on 16 vCPUs (Intel Xeon).", "r²SCAN+rVV10 single point on a slab in our DFT code, with a search for lower electronic states, 2 runs (150 to 163 atoms): 148 to 163 s each on 16 vCPUs (AMD EPYC).", "optB88-vdW single point on a slab in our DFT code, with a search for lower electronic states, 2 runs (150 to 163 atoms): 40 to 122 s each on 16 vCPUs (AMD EPYC, Intel Xeon).", "RPBE single point on a slab in our DFT code, with a search for lower electronic states, 2 runs (150 to 163 atoms): 39 to 109 s each on 16 vCPUs (AMD EPYC, Intel Xeon).", "rev-vdW-DF2 force constants of an adsorbate by finite differences in our DFT code, 3 runs (163 atoms): 1,478 to 2,321 s each on 16 vCPUs (Intel Xeon)."]}